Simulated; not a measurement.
{"formula": "Rb2Al2Sb2O7", "space_group": "P-3m1", "property": "band gap under pressure", "method": {"name": "r²SCAN, from cells of slightly less and more volume with the shape and atoms relaxed, at 0 K", "program": "dft", "known_error": "In our tests of r²SCAN on nine mostly stiff crystals without moments, the gap's dE/d ln V was on average 1.0 eV from the measured one and its dE/dP 7 meV per GPa, though a soft crystal's error per GPa can be many times that."}, "notes": ["The slopes leave out spin–orbit coupling, which can change them.", "The remaining notes are on the crystal's structure and ground state.", "The gap in r²SCAN is typically 20 to 30% too narrow, by our tests."], "caution": "Some of these results are doubtful; see the notes after them.", "values": {"gap_slope_with_pressure_meV_per_GPa": -40.2, "gap_slope_with_log_volume_eV": 1.76, "least_direct_gap_slope_with_log_volume_eV": 0.94, "hydrostatic_bulk_modulus_GPa": 43.8}, "structure": {"cell": {"a": 5.686, "c": 8.399}, "sites": [["Rb", "2d", "1/3", "2/3", 0.4071], ["Al", "2c", 0, 0, 0.2037], ["Sb", "2d", "1/3", "2/3", 0.848], ["O", "1a", 0, 0, 0], ["O", "6i", 0.1679, 0.8321, 0.7202]], "relaxed_in": "r²SCAN", "starting_structure": "a calculated one from the Materials Project"}, "ground_state": {"method": "r²SCAN", "program": "dft", "energy_above_hull_meV_per_atom": 0, "band_gap_eV": 3.96, "band_gap_with_spin_orbit_eV": 3.96, "magnetic_order": "none"}, "notes_on_the_results": {"notes": ["With 2% less and more volume (steps of 0.02 in ln V), and the shape and atoms relaxed, the pressure changes by +0.92 and −0.83 GPa, which is a bulk modulus of 43.8 GPa. Each 1% of volume changes a by 0.16% and c by 0.67%.", "The r²SCAN gap changes by −37 meV when squeezed and by +33 meV when stretched, so dE/d ln V is 1.76 eV and dE/dP is −40.2 meV per GPa.", "The least direct gap changes by −20 meV when squeezed and by +18 meV when stretched, so its dE/d ln V is 0.94 eV and its dE/dP is −21.5 meV per GPa.", "A slope of under 1 eV in the volume is within the method's error, so even its sign is unsure."]}, "run_times": {"this_property": ["r²SCAN relaxation in a fixed cell, 5 runs (13 atoms, 240 k-points): from 11 s (3 steps) to 13 s (4 steps) on 16 vCPUs (AMD EPYC), summing to 60 s.", "r²SCAN single point with band energies, 3 runs (13 atoms, 48 k-points, bands at 38 k-points): 11 s each on 4 vCPUs (AMD EPYC), summing to 33 s.", "Together these used 18 vCPU-minutes."]}}